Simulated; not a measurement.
{"material": "amorphous Si₄₁B₂₃Ca₁₉Al₁₇ oxide", "nominal_atomic_percent": {"Al": 6.51, "B": 8.81, "Ca": 7.28, "O": 61.69, "Si": 15.71}, "how_its_cells_were_made": "The learned potential PET-MAD-S 1.6 cooled 6 melts of about 102 atoms (starting temperature 3900 to 4400 K) at 110 to 120 K/ps, with its pressure corrected to DFT's, to 45% of their starting temperature, and then to 300 K in a few ps. VASP, in r²SCAN+rVV10 without spin, then relaxed each glass's atoms and volume at 0 K. Springs kept the hot anions from pairing. So fast a quench leaves more disorder than a real glass has, and the composition may really crystallise or unmix.", "caution": "Some of these results are doubtful; see the notes after them.", "cell": "Number 4 of 6. One cell's values scatter about the glass's.", "atoms_in_the_cell": {"Al": 5, "B": 9, "Ca": 8, "O": 61, "Si": 16}, "structure": {"method": "A learned potential's quench, last relaxed in r²SCAN+rVV10 by our DFT code.", "cubic_cell_side_angstrom": 11.117, "positions_angstrom": {"Al": [[9.71, 2.24, 6.97], [1.7, 2.19, 7.44], [0.62, 0.51, 5.39], [7.47, 3.8, 2.7], [1.05, 4.25, 0.29]], "B": [[6.36, 8.16, 5.32], [1.07, 4.84, 8.63], [9.92, 1.28, 0.34], [6.0, 1.01, 7.48], [11.04, 6.32, 5.54], [4.12, 1.92, 5.84], [6.68, 5.97, 9.35], [2.54, 5.88, 7.21], [8.65, 3.83, 8.92]], "Ca": [[0.61, 9.38, 0.86], [6.55, 1.3, 4.67], [4.49, 8.14, 8.69], [2.86, 0.87, 2.76], [3.72, 9.93, 0.25], [8.65, 8.08, 9.71], [0.17, 6.13, 2.66], [9.61, 8.67, 4.56]], "O": [[1.26, 5.81, 7.67], [6.55, 8.92, 8.53], [1.17, 3.54, 8.48], [8.98, 3.24, 3.37], [9.24, 3.71, 7.73], [7.41, 8.87, 5.87], [10.89, 1.52, 10.56], [6.14, 2.28, 0.03], [3.1, 2.47, 6.49], [8.56, 0.59, 3.38], [5.63, 5.88, 8.39], [9.81, 0.04, 0.97], [1.83, 0.17, 0.37], [10.98, 1.42, 3.98], [9.95, 8.04, 0.5], [4.34, 6.22, 4.41], [5.03, 8.19, 10.96], [2.64, 9.63, 2.19], [9.57, 0.87, 8.05], [5.12, 8.24, 5.91], [0.97, 5.38, 9.95], [1.95, 7.97, 10.78], [6.46, 2.3, 2.58], [6.16, 5.84, 10.66], [4.7, 3.52, 9.35], [2.83, 8.4, 4.51], [4.23, 1.46, 4.58], [7.3, 3.48, 9.08], [1.86, 1.13, 9.03], [1.63, 10.71, 4.25], [1.94, 2.8, 0.13], [9.22, 6.94, 2.86], [7.46, 7.73, 0.77], [5.98, 1.21, 8.81], [4.63, 0.63, 1.45], [0.49, 8.49, 3.19], [0.64, 5.59, 4.8], [6.73, 11.09, 6.9], [7.97, 4.54, 1.22], [2.99, 7.05, 6.66], [8.75, 1.87, 5.54], [1.87, 0.18, 6.8], [7.91, 6.25, 9.02], [5.41, 1.86, 6.59], [9.39, 4.14, 10.04], [7.15, 0.11, 1.21], [3.07, 9.87, 8.89], [8.9, 9.53, 7.86], [0.26, 2.03, 6.44], [6.49, 4.83, 3.68], [6.6, 7.46, 4.19], [1.96, 5.61, 1.01], [5.4, 6.6, 2.0], [10.67, 4.31, 1.14], [0.31, 10.09, 8.53], [8.64, 9.37, 2.43], [10.48, 10.46, 6.0], [3.47, 5.97, 9.83], [9.04, 2.23, 0.7], [3.43, 4.9, 7.49], [10.28, 7.18, 6.07]], "Si": [[1.85, 10.68, 8.29], [10.15, 10.58, 7.59], [3.79, 7.44, 5.31], [5.95, 7.1, 0.55], [9.45, 1.88, 4.06], [4.34, 4.99, 8.82], [1.87, 9.27, 3.55], [6.05, 2.65, 9.6], [8.51, 10.91, 1.98], [7.33, 9.62, 7.37], [8.84, 7.89, 1.65], [2.17, 6.43, 10.72], [6.04, 1.34, 1.33], [1.4, 1.42, 10.61], [9.22, 3.87, 0.5], [5.73, 6.21, 3.53]]}}, "density": {"method": "The volume that VASP's r²SCAN+rVV10 gave after the learned potential's quench.", "known_error": "It was 4% from the measured density (root mean square) in 45 oxide glasses and dense films.", "g_per_cm3": 2.39}, "thermal_conductivity": {"method": "Calculated by the harmonic theory of Allen and Feldman, in r²SCAN+rVV10 without spin, by our plane-wave PAW DFT code. That relaxed the cell's atoms again at its volume, to 0.003 eV/Å, and found its force constants by perturbation theory, at 500 eV and Γ. They were interpolated to 4×4×4 wavevectors, with the long-ranged forces of the Born charges. A mode's diffusivity sums its couplings to the others by the heat flux, and we gave that sum's delta function a Gaussian's standard deviation of 1.5 meV, which is four spacings of the lower half of the modes. The modes have Bose–Einstein statistics, and the structure is frozen at every temperature. Anharmonicity, the long free paths of sound waves, any electrons' heat and a film's interfaces are left out.", "known_error": "It usually reads low, and it failed its check on films. For about 55 bulk oxide glasses at room temperature, it gave a median 0.8 of the measured value, and 0.65 to 1.1 for eight in ten. About a quarter of those were measured as diffusivities, which we multiplied by our own heat capacities. For 19 oxide and nitride films the median was 0.8 too, but that range was 0.5 to 1.6, and it predicted the changes between one laboratory's films no better than assuming none. In–Zn and In–Ga–Zn oxides read 0.45 to 0.75, and no oxide of Hf or Zr could be checked. Other temperatures are nearly unchecked, and the cold values can be much lower still, as Si₃N₄'s was at 100 K.", "at_300_k_w_per_m_k": 0.736, "along_x_y_and_z_at_300_k_w_per_m_k": [0.732, 0.706, 0.77], "by_temperature_w_per_m_k": {"100 K": 0.406, "150 K": 0.539, "200 K": 0.628, "250 K": 0.69, "300 K": 0.736, "400 K": 0.799, "500 K": 0.838, "600 K": 0.864}}, "dielectric_response": {"method": "Perturbation theory in r²SCAN+rVV10 by our DFT code, on a shifted 2×2×2 mesh, with the ions' part from the harmonic modes at Γ. One soft mode can dominate that part in a cell.", "known_error": "These weren't themselves checked against measurements. In 356 oxide cells both constants were a median 2% above those of a method in VASP, whose static constant erred by about 25% against measured oxides. That one was 1.6 to 1.8 times too high for five of nine films with much La or Zr, and only 0.4 to 0.6 of the four highest measured constants, those of Nb₂O₅, SrTa₂O₆, LaLuO₃ and a bismuth borate.", "electronic_dielectric_constant": 2.36, "static_dielectric_constant": 5.55, "mean_born_charges_e": {"Al": 2.66, "B": 2.1, "Ca": 2.32, "O": -1.65, "Si": 3.11}}, "notes_on_the_results": {"caution": ["In this cell, as last relaxed in r²SCAN+rVV10 by our DFT code, boron has only two neighbours within 2 Å at 1 of 9 sites. The learned potential's fast quench often leaves such atoms, which a real glass needn't have. In r²SCAN+rVV10, cells with them typically have a harmonic mode at 1,800 to 2,100 cm⁻¹, which cells without them lack."]}, "run_times": ["r²SCAN+rVV10 relaxation, perturbation theory with a field and Allen–Feldman sums in our DFT code (99 atoms): 401 s on 16 vCPUs (AMD EPYC)."]}